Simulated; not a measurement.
{"formula": "WNiP2", "space_group": "P6_3/mmc", "property": "vacancy", "of": {"defect": "W vacancy", "charge": 0}, "method": {"name": "r²SCAN supercell, relaxed in a fixed cell", "program": "dft", "known_error": "In 25 pure metals the vacancy's energy was 0.3 eV from the measured one on average and up to 1.1 eV off; no alloy or metallic compound was checked, and of magnetic compounds only two oxides, whose O vacancies were 0.3 and 0.9 eV too high."}, "notes": ["It is in a supercell of 72 atoms that repeats every 10.0 Å.", "In the compound the chemical potential of W is at most its element's, and wherever it is lower, the vacancy costs less by as much.", "The values leave out spin–orbit coupling."], "caution": "The crystal's structure or ground state is in some doubt; see the notes after the results.", "values": {"formation_energy_with_its_atom_put_in_its_element_eV": 2.79, "the_same_with_no_atom_moved_eV": 3.15, "element_as": "bcc W (space group Im-3m)", "change_of_net_moment_muB": 0.0}, "structure": {"cell": {"a": 3.331, "c": 11.174}, "sites": [["W", "2b", 0, 0, 0.25], ["Ni", "2a", 0, 0, 0], ["P", "4f", "1/3", "2/3", 0.1127]], "relaxed_in": "r²SCAN", "starting_structure": "a calculated one from the Materials Project"}, "ground_state": {"method": "r²SCAN", "program": "dft", "energy_above_hull_meV_per_atom": 0, "magnetic_order": "none"}, "notes_on_the_results": {"notes": ["Relaxing moves the nearest atoms: 6 P by 0.10 Å inwards; 2 Ni by 0.14 Å inwards.", "A learned potential (PET-OMat) gave DFT its first guess, and found no other low minimum by pushing the atoms around this vacancy.", "The remaining notes are on the crystal's structure and ground state.", "Learned potentials relaxed some other structures of this formula and put them higher, and DFT didn't calculate them, so one may still be lower."]}, "run_times": {"this_property": ["The learned potential PET-OMat, relaxations of a supercell with a vacancy (71 atoms, 1 defect position): 25 s on 16 vCPUs (Intel Xeon).", "r²SCAN relaxation in a fixed cell, 2 runs (3×3×3 k-mesh): 37 s (72 atoms, 4 steps) and 52 s (71 atoms, 5 steps) on 16 vCPUs (Intel Xeon).", "r²SCAN single point, 4 runs (71 atoms): from 62 s (3×3×3 k-mesh) to 2.3 min (3×3×3 k-mesh, spin-polarised) on 16 vCPUs (Intel Xeon), summing to 7.0 min.", "r²SCAN single point, 2 runs (8 atoms): 7 s (243 k-points) and 24 s (1,944 k-points) on 4 vCPUs (Intel Xeon).", "Together these used 2.4 vCPU-hours.", "Its runs, timed or not, include those on the perfect crystal, but not any shared ones behind its element's energy."]}}